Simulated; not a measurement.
{"material": "amorphous SiO₂/largely crystalline HfO₂ with an oxide layer of 75% Zr and 25% Nb", "family": "dipole layers between amorphous silica and largely crystalline hafnia", "design": {"dopant": "Nb", "codopant": "Zr", "share": 75}, "added_cations_1e14_per_cm2": {"Nb": 1.81, "Zr": 5.44}, "method": "Learned potentials made this structure. NEP89 quenched the two films, and PET-MAD relaxed them, and then, with every mass set to 25 u, melted the middle of the stack at 5000 K, held it at 3200 K for 4.5 ps, cooled it to 1400 K in 9 ps and then to 100 K, and relaxed it. r²SCAN at 500 eV (PAW, Γ point, dipole correction) then relaxed it for up to 12 steps, towards 0.12 eV/Å. Atoms tagged 0 stayed where the potentials put them, and those tagged 2 moved as one body. The undoped stacks' and crystalline oxides' values were calculated beforehand in the DFT code, with the same PAW files. A threshold shift is the vacuum step of a blank, which is the same stack with a layer of HfO₂, less this stack's.", "check_against_measurements": "This method missed its check: for six elements, differences between mean shifts were 0.32 V off, where 0.25 was allowed and predicting no change gives 0.44. That supports a large change's direction, and not its size. The other quantities are unchecked. No measured shift was compared for Nb. No measured shift was compared for Zr.", "limits": "There is no silicon channel, gate metal or fixed charge, and the layer was put at the interface by hand. The potentials have no explicit long-range electrostatics. PET-MAD's energies favour large dipoles more than r²SCAN's do, so it probably exaggerates differences between layers. The slab's free faces can set its gap. The melt's height is fixed by an assumed volume for each oxide, which the added thickness mostly repeats.", "note": "This is one small glass. Its step scatters from glass to glass by 0.6 to 1.2 V, depending on the layer, so only the mean of many is a prediction. A state's shares are as the DFT code divides it among the atoms, and another division would give other shares.", "zero_of_the_shifts": "The blank only adds HfO₂ to HfO₂, which should shift nothing, yet its vacuum step lies 0.26 ± 0.05 V from that of the stack with no layer, for an unknown cause. So the zero of these shifts is unsure by about that much, and those from the blank were mostly more negative than the measured ones. This layer's mean shift is negative from the blank and positive from the stack with no layer, so the calculation doesn't show which way it moves a threshold.", "threshold_shift_of_all_cells_V": {"mean": -0.087, "standard_error": 0.065, "cells": 128, "mean_from_the_stack_with_no_layer": 0.178}, "r2SCAN": {"vacuum_step_hafnia_less_silica_eV": -2.049, "slab_gap_eV": 3.222, "highest_filled_state_shares": {"Si": 0.03, "O": 0.96, "Hf": 0.0, "Zr": 0.01, "Nb": 0.0}, "lowest_empty_state_shares": {"Si": 0.02, "O": 0.3, "Hf": 0.02, "Zr": 0.01, "Nb": 0.65}, "threshold_shift_V": 0.422, "largest_force_left_eV_per_angstrom": 1.079, "dopants": {"Nb": {"effective_coordination_number": 4.38, "oxygen_bond_angstrom": 1.897, "share_of_its_oxygens_on_Si": 0.3, "share_of_its_oxygens_on_Hf": 0.4}, "Zr": {"effective_coordination_number": 5.04, "oxygen_bond_angstrom": 2.073, "share_of_its_oxygens_on_Si": 0.41, "share_of_its_oxygens_on_Hf": 0.41}}, "Si_O_Si_bridges": 42, "oxygens_on_one_Si": 12, "O_O_bonds": 0}, "structure_from_the_learned_potentials": {"cell_angstrom": [10.5, 10.5, 29.0], "elements": "Si Si O O Si O O Si O Si Si Si O O O O Si Si O O O O Si O O O O O Si O Si O O O O O Si O Si O Si O O O O O O O O O Si O Si Si Si Si O Si O O O O O Si Si O O O O O O Si O O O O O O Hf O O O O O Hf O O Hf O Hf O O Hf O O O Hf Hf O Hf Hf O O Hf O O O O Hf Hf O Hf Hf Hf O O O O Hf O O O O O O O Hf O Hf Hf O O Hf O O O O Hf Hf Hf O Hf O O O O Zr O O Zr O O Zr O O O O O O Nb Zr O Zr Nb O O O O Zr", "tags": "1001111011100101110100101010010110101001110001111110100011100001001110101122122121122222211111211212222112122221212111122211111121222121212111221111111111111111111111111", "positions_angstrom": [[9.425, 2.459, 13.159], [10.06, 7.42, 6.146], [2.42, 7.739, 7.284], [3.347, 8.16, 9.657], [8.257, 8.769, 13.291], [0.701, 3.424, 9.354], [6.637, 5.629, 9.999], [6.4, 3.985, 6.692], [5.452, 9.493, 9.84], [1.188, 0.364, 13.901], [6.821, 1.952, 11.662], [7.18, 6.887, 5.839], [9.618, 8.591, 7.197], [2.664, 0.994, 13.82], [2.889, 2.609, 8.208], [0.567, 5.12, 11.457], [3.7, 4.355, 12.776], [7.491, 4.34, 9.548], [6.654, 5.325, 5.749], [0.977, 10.163, 15.377], [2.307, 5.9, 5.488], [6.117, 7.909, 5.109], [5.199, 5.58, 10.727], [0.992, 3.598, 6.682], [4.248, 4.658, 9.737], [8.722, 7.001, 5.28], [1.088, 7.577, 11.675], [6.251, 1.048, 8.256], [8.091, 9.01, 7.562], [9.286, 3.468, 14.385], [3.432, 8.661, 8.134], [0.582, 9.576, 9.976], [6.398, 4.862, 16.274], [0.709, 1.144, 8.129], [6.895, 3.147, 10.547], [4.889, 4.062, 7.261], [10.358, 3.98, 10.599], [2.571, 5.163, 7.963], [4.986, 8.916, 5.734], [1.083, 9.959, 12.567], [1.56, 0.133, 9.134], [9.247, 8.845, 11.977], [0.806, 8.001, 5.241], [0.138, 6.085, 6.906], [6.625, 2.439, 6.111], [5.416, 1.584, 12.483], [7.185, 0.676, 10.771], [10.488, 1.415, 13.776], [2.76, 5.682, 12.704], [9.014, 4.576, 9.945], [1.227, 6.174, 12.475], [2.778, 10.134, 8.127], [0.329, 8.986, 11.496], [1.266, 2.675, 8.017], [3.678, 4.028, 8.328], [6.469, 0.862, 6.631], [4.028, 3.957, 14.338], [4.454, 8.602, 10.775], [7.883, 1.97, 12.889], [7.447, 4.266, 7.891], [7.717, 10.283, 6.575], [4.834, 8.659, 7.34], [3.55, 8.438, 5.047], [6.656, 10.464, 9.455], [1.484, 5.181, 6.737], [7.299, 7.582, 7.325], [2.286, 0.951, 10.32], [7.907, 9.529, 9.047], [9.976, 2.835, 11.686], [5.354, 0.035, 5.706], [4.984, 7.13, 11.182], [2.321, 7.546, 5.669], [9.372, 7.842, 16.275], [3.538, 4.279, 17.247], [3.687, 4.368, 23.902], [6.132, 7.862, 23.95], [7.835, 0.99, 19.96], [6.452, 6.11, 22.137], [7.569, 0.862, 22.417], [0.582, 6.305, 13.959], [3.731, 6.107, 21.941], [1.83, 7.718, 16.572], [2.56, 7.957, 20.315], [8.986, 9.61, 21.941], [7.569, 4.361, 22.423], [8.94, 7.862, 23.898], [3.686, 0.863, 23.893], [2.32, 7.859, 22.419], [6.127, 0.858, 23.942], [1.58, 4.303, 18.451], [5.112, 7.881, 20.108], [6.258, 0.74, 16.075], [9.134, 9.67, 19.786], [2.582, 6.189, 18.548], [8.934, 0.864, 23.894], [5.33, 6.15, 18.314], [1.358, 7.857, 18.631], [10.234, 6.11, 23.526], [10.312, 7.942, 19.981], [2.32, 4.361, 22.424], [4.985, 9.608, 23.521], [6.451, 2.612, 22.135], [1.206, 9.611, 22.139], [6.608, 4.449, 18.523], [8.255, 3.223, 17.967], [6.131, 4.357, 23.953], [5.206, 4.344, 20.061], [8.979, 2.615, 21.941], [4.983, 6.109, 23.529], [2.317, 0.862, 22.422], [3.73, 2.618, 21.943], [9.296, 6.118, 19.767], [7.572, 7.86, 22.423], [4.138, 2.598, 19.813], [1.201, 6.11, 22.132], [10.376, 0.86, 20.083], [9.084, 5.263, 16.117], [7.833, 7.931, 20.278], [9.245, 2.672, 19.738], [8.938, 4.368, 23.899], [3.733, 9.608, 21.937], [1.2, 2.611, 22.132], [5.123, 0.759, 19.838], [7.867, 6.23, 18.302], [2.69, 4.291, 20.263], [10.452, 4.361, 19.872], [1.373, 0.831, 18.741], [9.0, 9.645, 14.459], [10.233, 9.61, 23.528], [4.028, 6.055, 19.895], [0.882, 7.858, 23.949], [0.876, 0.862, 23.951], [4.982, 2.611, 23.528], [5.169, 9.457, 18.072], [0.881, 4.358, 23.949], [7.879, 4.371, 20.234], [3.69, 7.861, 23.891], [3.961, 9.574, 19.861], [10.231, 2.611, 23.526], [6.547, 7.848, 18.623], [0.201, 2.49, 18.137], [6.424, 0.695, 18.162], [6.456, 9.609, 22.129], [8.98, 6.112, 21.941], [5.14, 4.78, 12.141], [2.648, 9.595, 18.244], [0.393, 6.319, 15.936], [9.195, 1.072, 16.414], [6.251, 7.818, 16.514], [7.68, 6.656, 15.754], [7.957, 7.284, 13.876], [4.227, 9.536, 15.061], [3.961, 8.378, 16.512], [0.915, 4.341, 16.441], [3.069, 3.109, 12.011], [2.648, 2.396, 18.46], [0.068, 9.702, 18.08], [0.169, 6.194, 18.174], [5.67, 2.612, 18.28], [4.524, 4.889, 15.904], [9.604, 3.283, 16.364], [2.592, 0.728, 20.341], [5.648, 0.204, 14.308], [9.765, 9.86, 16.159], [4.049, 6.614, 15.528], [4.007, 9.616, 11.937], [7.822, 9.576, 18.201], [6.821, 9.545, 13.258], [3.34, 1.123, 11.936]]}, "structure_after_r2SCAN": {"cell_angstrom": [10.5, 10.5, 29.0], "elements": "Si Si O O Si O O Si O Si Si Si O O O O Si Si O O O O Si O O O O O Si O Si O O O O O Si O Si O Si O O O O O O O O O Si O Si Si Si Si O Si O O O O O Si Si O O O O O O Si O O O O O O Hf O O O O O Hf O O Hf O Hf O O Hf O O O Hf Hf O Hf Hf O O Hf O O O O Hf Hf O Hf Hf Hf O O O O Hf O O O O O O O Hf O Hf Hf O O Hf O O O O Hf Hf Hf O Hf O O O O Zr O O Zr O O Zr O O O O O O Nb Zr O Zr Nb O O O O Zr", "tags": "1001111011100101110100101010010110101001110001111110100011100001001110101122122121122222211111211212222112122221212111122211111121222121212111221111111111111111111111111", "positions_angstrom": [[9.458, 2.268, 12.855], [10.06, 7.42, 6.146], [2.42, 7.739, 7.284], [3.398, 8.172, 9.654], [8.186, 8.771, 12.992], [0.668, 3.475, 9.284], [6.642, 5.771, 9.882], [6.4, 3.985, 6.692], [5.479, 9.579, 9.887], [0.987, 0.109, 13.545], [6.839, 2.079, 11.54], [7.18, 6.887, 5.839], [9.618, 8.591, 7.197], [2.252, 1.096, 13.598], [2.889, 2.609, 8.208], [0.58, 4.807, 11.601], [3.776, 4.394, 12.586], [7.532, 4.492, 9.503], [6.654, 5.325, 5.749], [0.687, 9.97, 14.997], [2.307, 5.9, 5.488], [6.117, 7.909, 5.109], [5.235, 5.66, 10.659], [0.992, 3.598, 6.682], [4.275, 4.699, 9.712], [8.722, 7.001, 5.28], [0.925, 7.291, 11.102], [6.251, 1.048, 8.256], [8.091, 9.01, 7.562], [9.828, 3.222, 14.047], [3.432, 8.661, 8.134], [0.566, 9.564, 9.843], [6.618, 5.056, 15.922], [0.709, 1.144, 8.129], [6.94, 3.318, 10.514], [4.889, 4.062, 7.261], [10.286, 3.961, 10.508], [2.571, 5.163, 7.963], [4.986, 8.916, 5.734], [1.257, 9.44, 12.47], [1.572, 0.147, 9.12], [9.317, 8.82, 11.837], [0.806, 8.001, 5.241], [0.138, 6.085, 6.906], [6.625, 2.439, 6.111], [5.49, 1.62, 12.378], [7.29, 0.848, 10.645], [10.143, 0.843, 13.054], [2.845, 5.709, 12.368], [9.045, 4.808, 9.908], [1.292, 6.123, 12.179], [2.778, 10.134, 8.127], [0.358, 8.799, 11.267], [1.266, 2.675, 8.017], [3.678, 4.028, 8.328], [6.469, 0.862, 6.631], [4.024, 4.111, 14.187], [4.491, 8.644, 10.776], [7.824, 2.023, 12.877], [7.447, 4.266, 7.891], [7.717, 10.283, 6.575], [4.834, 8.659, 7.34], [3.55, 8.438, 5.047], [6.695, 10.496, 9.447], [1.484, 5.181, 6.737], [7.299, 7.582, 7.325], [2.259, 0.923, 10.358], [7.916, 9.525, 9.052], [9.735, 2.699, 11.345], [5.354, 0.035, 5.706], [5.034, 7.184, 11.184], [2.321, 7.546, 5.669], [9.578, 7.975, 15.892], [3.878, 4.632, 17.03], [4.019, 4.674, 23.504], [6.465, 8.168, 23.552], [8.156, 1.238, 19.579], [6.784, 6.416, 21.74], [7.901, 1.168, 22.02], [0.762, 6.541, 13.635], [4.064, 6.413, 21.544], [2.172, 7.954, 16.188], [2.87, 8.298, 19.913], [9.318, 9.916, 21.543], [7.902, 4.667, 22.026], [9.272, 8.168, 23.501], [4.018, 1.169, 23.495], [2.653, 8.165, 22.022], [6.46, 1.164, 23.545], [1.898, 4.585, 18.061], [5.415, 8.179, 19.726], [6.723, 1.038, 15.855], [9.5, 9.937, 19.409], [2.84, 6.486, 18.224], [9.266, 1.17, 23.496], [5.667, 6.432, 17.976], [1.666, 8.168, 18.23], [10.566, 6.416, 23.129], [10.641, 8.214, 19.626], [2.653, 4.667, 22.026], [5.318, 9.914, 23.124], [6.783, 2.918, 21.738], [1.538, 9.917, 21.742], [6.907, 4.711, 18.168], [8.542, 3.456, 17.618], [6.463, 4.663, 23.556], [5.521, 4.632, 19.707], [9.312, 2.921, 21.544], [5.315, 6.415, 23.132], [2.65, 1.168, 22.024], [4.063, 2.924, 21.545], [9.603, 6.411, 19.36], [7.904, 8.166, 22.025], [4.428, 2.901, 19.419], [1.534, 6.416, 21.735], [10.699, 1.148, 19.694], [9.355, 5.375, 15.621], [8.148, 8.239, 19.86], [9.576, 2.962, 19.349], [9.27, 4.674, 23.502], [4.066, 9.914, 21.539], [1.533, 2.917, 21.734], [5.419, 1.08, 19.505], [8.171, 6.496, 17.876], [3.008, 4.574, 19.883], [10.765, 4.657, 19.475], [1.676, 1.099, 18.325], [8.388, 9.827, 14.366], [10.565, 9.915, 23.131], [4.333, 6.341, 19.508], [1.215, 8.164, 23.552], [1.209, 1.168, 23.553], [5.315, 2.916, 23.13], [5.532, 9.782, 17.734], [1.213, 4.664, 23.552], [8.203, 4.672, 19.848], [4.022, 8.167, 23.494], [4.275, 9.885, 19.463], [10.564, 2.917, 23.128], [6.82, 8.123, 18.246], [0.508, 2.764, 17.758], [6.763, 1.044, 17.862], [6.789, 9.915, 21.732], [9.312, 6.418, 21.543], [5.256, 4.832, 12.067], [2.976, 9.89, 17.806], [0.673, 6.618, 15.584], [9.424, 1.354, 16.094], [6.487, 8.084, 16.161], [7.916, 6.775, 15.482], [8.004, 7.283, 13.584], [4.696, 9.989, 14.719], [4.304, 8.732, 16.066], [1.251, 4.643, 16.086], [3.21, 3.101, 11.874], [2.94, 2.677, 18.058], [0.339, 9.962, 17.717], [0.435, 6.512, 17.779], [5.94, 2.908, 17.918], [4.737, 5.155, 15.57], [9.958, 3.497, 16.002], [2.883, 1.014, 19.93], [6.386, 0.362, 14.019], [9.55, 10.06, 15.965], [4.362, 6.895, 15.153], [3.96, 9.626, 11.908], [8.222, 9.826, 17.734], [6.766, 9.442, 12.574], [3.374, 1.095, 11.947]]}, "run_times": ["melt and quench of 2 cells with the learned potential PET-MAD, 64 runs (169 atoms): 2,537 to 5,374 s each on 4 vCPUs (AMD EPYC, Intel Xeon).", "r²SCAN relaxation, 128 runs (169 atoms): 93 to 1,081 s each on 16 vCPUs (AMD EPYC, Intel Xeon).", "HSE06 single point, 4 runs (169 atoms): 486 to 819 s each on 16 vCPUs (AMD EPYC, Intel Xeon)."]}